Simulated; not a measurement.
{"formula": "Ag2TcF6", "space_group": "P4_2/mnm", "property": "effective masses", "method": {"name": "r²SCAN without spin–orbit coupling or phonons, as the bare bands' conductivity masses, averaged over each edge's carriers at 300 K", "program": "The DFT code and BoltzTraP2 26.3.1"}, "notes": ["A carrier's mass is the harmonic mean over directions.", "The distance to the next band is the least at one k-point, among the states within 0.1 eV of the edge.", "A density-of-states mass is that of one band with both spins which would hold as many carriers.", "The moments are held in their order, which a real crystal may have lost at 300 K. Another order, even of nearly the same energy, can halve or double a heavy mass.", "Coordinates of k are in the reciprocal axes of the conventional cell.", "The remaining notes are on the crystal's structure and ground state.", "r²SCAN can choose the wrong magnetic order, or give one to a crystal that really has none."], "caution": "Some of these results are doubtful; see the notes after them.", "values": {"electron_mass_mₑ": 4.7, "electron_masses_by_direction_mₑ": {"in the ab plane": 7.5, "along c": 2.7}, "electron_density_of_states_mass_mₑ": 2.6, "effective_density_of_conduction_states_at_300_K_per_cm3": 1.1e+20, "conduction_bottom_at": "Γ", "distance_to_the_next_conduction_band_of_its_spin_eV": 0.1, "distance_to_the_conduction_bottom_of_the_other_spin_eV": 0.29, "hole_mass_mₑ": 5.8, "hole_masses_by_direction_mₑ": {"in the ab plane": 8.5, "along c": 3.6}, "hole_density_of_states_mass_mₑ": 6.6, "effective_density_of_valence_states_at_300_K_per_cm3": 4.2e+20, "valence_top_at": "near k = (0.17, 0.08, 0)", "distance_to_the_next_valence_band_of_its_spin_eV": 0.0, "distance_to_the_valence_top_of_the_other_spin_eV": 0.32}, "structure": {"cell": {"a": 5.224, "c": 10.52}, "sites": [["Ag", "4e", 0, 0, 0.3385], ["Tc", "2a", 0, 0, 0], ["F", "4f", 0.263, 0.263, 0], ["F", "8j", 0.3209, 0.3209, 0.3639]], "relaxed_in": "r²SCAN", "starting_structure": "a calculated one from the Open Quantum Materials Database"}, "ground_state": {"method": "r²SCAN", "program": "dft", "energy_above_hull_meV_per_atom": 0, "magnetic_order": "ferromagnetic", "kind_of_order_is_decided_in_this_method": false}, "notes_on_the_results": {"notes": ["The gap of these bands, 2.25 eV, is well under HSE06's, 3.77, so their edges may be other states than the real ones, or have other shapes.", "The remaining notes are on the crystal's structure and ground state.", "The magnetic order is undecided, since the lowest states are too close to rank with confidence.", "The gap depends on the order: in r²SCAN and on the same k-points, another state, with opposed spins and no net moment, has a gap that is 0.14 eV wider.", "Without a U, the gap in r²SCAN of a compound with moments on an open d shell can be several times too narrow."], "on_the_method": {"known_error": "We have no test on magnets or on bands as narrow as its electrons' and holes', whose masses depend strongly on the functional, and whose real carriers often hop as small polarons."}}, "run_times": {"this_property": ["r²SCAN single point with band energies, 6 runs (18 atoms, 128 k-points, spin-polarised): from 11 s (bands at 30 k-points) to 32 s (bands at 320 k-points) on 16 vCPUs, summing to 2.3 min.", "r²SCAN single point with band energies (18 atoms, 128 k-points, bands at 1 k-point, spin-polarised): 19 s on 4 vCPUs (AMD EPYC).", "BoltzTraP2, band interpolation and Boltzmann transport (18 atoms, 20 bands, 301 irreducible k-points): 18 s on 4 vCPUs (AMD EPYC).", "Together these used 40 vCPU-minutes."]}}